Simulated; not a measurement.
{"fragment": "CH3CCH2", "formula": "C3H5", "face": "Ni₂Al₃(10-11)", "about": "Part of a network of reactions for the thermal atomic layer deposition of Ni2Al3 on itself. The slab was cut from the crystal at rev-vdW-DF2's lattice (a = 4.023, c = 4.895 Å), and is 8.5 Å thick, with its lowest 56% of atoms held and Al outermost. In rev-vdW-DF2 it had the lowest surface energy of 27 endings of 9 low-index faces that aren't polar, each in its smallest cell, at chemical potentials midway between those of the film's equilibria with its two neighbouring solids. In rev-vdW-DF2's tests of this slab with Cl, CO and an adatom, a finer k-mesh than the energies' moved an energy of adsorption by up to 0.01 eV (0.9%), a wider cell (where the site was the same) by 0.01 eV (0.9%), and more held layers by 0.04 eV (2.9%), where the percentages are of those energies' mean size.", "method": "Plane-wave PAW DFT. rev-vdW-DF2 made the structures and vibrations, from starts that learned potentials proposed, and r²SCAN+rVV10, optB88-vdW and RPBE are single points on those structures. optB88-vdW is close kin to rev-vdW-DF2, so their agreement shows little, and RPBE has no dispersion, so it binds large fragments too weakly. A star marks what is adsorbed. Each fragment is alone in its cell on a clean face, where a film that grows is crowded and rough. Energies are electronic, with no zero-point energy unless they say so. The slab is Al60Ni30, with its lowest 50 atoms held, in a cell of 1.21 nm² by 25 Å, with a dipole correction. Its k-mesh is 2×2 shifted for structures and 3×3 for energies, which are extrapolated from a Gaussian smearing of 0.2 eV. Each energy had a search for lower electronic states. rev-vdW-DF2's also tested for a magnet, and the other methods have spin only where it found one. Free molecules and solids were relaxed in rev-vdW-DF2 too, in cells and meshes of their own, and each method has one cutoff for them and the slab. Atoms count as bonded within 1.22 times the sum of their covalent radii plus 0.1 Å, and hollows of different stacking aren't told apart. Wavenumbers are with the slab held still, so by the reduced mass the stretch of a bond to one of its atoms is too low, by up to about half where that atom is much the lighter.", "search": "The learned potential PET-MAD relaxed 112 starts, which were made by docking it at random sites. It then tried 64 changes to the lowest. Another learned potential relaxed 144 more starts. DFT relaxed 5 of the proposed structures.", "known_errors": ["Against 9 binding energies of H, O and small molecules on Ru, Rh and Ir, derived from measurements, the mean absolute error was 0.33 eV (29% of the mean size) in rev-vdW-DF2, 0.49 (43%) in r²SCAN+rVV10, 0.33 (29%) in optB88-vdW and 0.29 (25%) in RPBE. In rev-vdW-DF2, all of them were too strong. RPBE's error is mostly that of NH₃ and two alkanes, which it binds too weakly or not at all. In rev-vdW-DF2, 7 differences between them of over 0.2 eV (0.61 on average) were 25% off, and 100% had the right sign. So rev-vdW-DF2 missed our pass mark (0.2 eV and 25%, with differences under 50% off and 85% right in sign). Trends between faces are barely tested. No measured case had a halogen, a precursor or a large ligand, or was on Mo or a compound.", "A random 75 early fragments were searched again, about three times as hard and from another seed. In rev-vdW-DF2 that found a state over 0.1 eV lower (3% of a mean formation energy) in 6 of them, by at most 0.8 eV. The larger ones among them had had about 50 to 65 starts on PET-MAD, where later ones have 112."], "formation_energy_eV": {"reaction": "3 CH4(g) → CH3CCH2* + 3.5 H2(g)", "rev-vdW-DF2": 2.12, "r²SCAN+rVV10": 2.34, "optB88-vdW": 2.05, "RPBE": 3.1, "range": "1.05 eV, 44% of their mean size (0.29 eV without RPBE)", "signs": "agree"}, "in_rev-vdW-DF2": {"bonded": "C to 2 Al (×2)", "bonds_to_the_slab_Å": {"C1–Al(s)": [2.09, 2.28], "C4–Al(s)": [2.02, 2.04]}, "own_bonds_Å": {"C1–H2": 1.12, "C1–H3": 1.13, "C1–C4": 1.52, "C4–C5": 1.53, "C5–H6": 1.1, "C5–H7": 1.11, "C5–H8": 1.11}, "bader_charge_e": -2.18, "bader_charges_e": {"C1": -0.88, "H2": 0.0, "H3": -0.04, "C4": -1.22, "C5": 0.02, "H6": -0.03, "H7": -0.02, "H8": -0.02}, "work_function_eV": {"clean": 3.87, "with_it": 3.79}, "largest_move_of_a_slab_atom_Å": 0.26, "wavenumbers_cm-1": "129 158 225 257 269 360 381 451 497 877 971 989 1037 1065 1113 1344 1358 1418 1435 2666 2739 2872 2910 2942", "poses_and_their_eV_above_it_on_the_structures_mesh": [["C to 2 Al (×2)", 0.0], ["C to 1 Al; C to 2 Al", 0.04], ["C to 1 Al (×2); C to 3 Al", 0.09], ["C to 1 Al; C to 3 Al", 0.31]], "structure_Å": "C1 0.00 0.00 1.55; H2 -0.67 -0.56 2.26; H3 0.99 -0.20 2.06; C4 -0.34 1.48 1.44; C5 -0.50 2.17 2.80; H6 -0.76 3.24 2.70; H7 -1.30 1.70 3.41; H8 0.43 2.12 3.39; Al(s) 1.60 -0.43 -0.01; Al(s) -1.00 -0.96 -0.01; Al(s) -1.86 1.78 0.11; Al(s) 0.83 2.40 0.09"}, "run_times": ["a search for a fragment's poses with the learned potential PET-MAD (98 atoms): 425 s on 16 vCPUs (AMD EPYC).", "relaxations with a learned potential, and not DFT (98 atoms): 22 s on one shared H100.", "rev-vdW-DF2 relaxation of a slab, 6 runs (90 to 98 atoms): 31 to 114 s each on 16 vCPUs (AMD EPYC, Intel Xeon).", "rev-vdW-DF2 single point on a slab, with a search for lower electronic states, 4 runs (90 to 98 atoms): 43 to 650 s each on 16 vCPUs (Intel Xeon).", "r²SCAN+rVV10 single point on a slab, with a search for lower electronic states, 2 runs (90 to 98 atoms): 135 to 143 s each on 16 vCPUs (AMD EPYC).", "optB88-vdW single point on a slab, with a search for lower electronic states, 2 runs (90 to 98 atoms): 32 to 71 s each on 16 vCPUs (AMD EPYC).", "RPBE single point on a slab, with a search for lower electronic states, 2 runs (90 to 98 atoms): 42 to 70 s each on 16 vCPUs (AMD EPYC).", "rev-vdW-DF2 force constants of an adsorbate by finite differences in the DFT code, 2 runs (98 atoms): 353 to 766 s each on 16 vCPUs (AMD EPYC, Intel Xeon)."]}